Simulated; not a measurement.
{"formula": "Sr10(PO4)6S", "space_group": "P-3", "property": "elastic stiffness", "method": {"name": "r²SCAN, from the stresses under strains of about 1% with the atoms relaxed, at 0 K", "program": "dft", "known_error": "In our tests of r²SCAN on semiconductors and insulators without moments, the bulk modulus was typically 6% from the measured one (167 crystals), and the shear modulus 4%, mostly too high (57)."}, "notes": ["The constants are the independent ones, in Voigt's notation, with x along a and y in the plane of a and b.", "The first three moduli are a polycrystal's, as Hill's means of Reuss's and Voigt's bounds, and they give the sound speeds and the Debye temperature. The hydrostatic bulk modulus is a single crystal's, in the limit of zero pressure. The minimum conductivity is Cahill's estimate of what vibrations alone would carry in the same solid fully disordered, at high temperature, and isn't the crystal's.", "An elastically stable crystal can still have unstable vibrations.", "The remaining notes are on the crystal's structure and ground state.", "The gap in r²SCAN is typically 20 to 30% too narrow, by our tests."], "values": {"bulk_modulus_GPa": 77.9, "shear_modulus_GPa": 41.1, "young_modulus_GPa": 105, "poisson_ratio": 0.28, "elastically_stable": true, "elastic_constants_GPa": {"C11": 126, "C12": 45.6, "C13": 52.4, "C33": 152, "C44": 40.6, "C14": -1.1, "C15": 0.8}, "density_g_per_cm3": 4.07, "hydrostatic_bulk_modulus_GPa": 77.4, "bulk_modulus_bounds_GPa": [77.4, 78.3], "shear_modulus_bounds_GPa": [41.0, 41.2], "universal_anisotropy_index": 0.03, "bulk_over_shear_modulus": 1.9, "young_moduli_along_x_y_z_GPa": [101, 101, 120], "linear_compressibilities_along_x_y_z_per_TPa": [4.84, 4.84, 3.25], "longitudinal_sound_speed_km_per_s": 5.71, "transverse_sound_speed_km_per_s": 3.18, "mean_sound_speed_km_per_s": 3.54, "debye_temperature_K": 430, "minimum_lattice_thermal_conductivity_W_per_m_K": 1.1}, "structure": {"cell": {"a": 9.825, "c": 7.216}, "sites": [["Sr", "2d", "1/3", "2/3", 0.0192], ["Sr", "2d", "1/3", "2/3", 0.5212], ["Sr", "6g", 0.0133, 0.2584, 0.7583], ["P", "6g", 0.0299, 0.3993, 0.2527], ["O", "6g", 0.0661, 0.312, 0.4056], ["O", "6g", 0.0999, 0.3813, 0.0694], ["O", "6g", 0.1135, 0.5778, 0.2936], ["O", "6g", 0.1495, 0.6697, 0.7613], ["S", "1a", 0, 0, 0]], "relaxed_in": "r²SCAN", "starting_structure": "a measured one from the Crystallography Open Database"}, "ground_state": {"method": "r²SCAN", "program": "dft", "energy_above_hull_meV_per_atom": 0, "magnetic_order": "none"}, "run_times": {"this_property": ["r²SCAN relaxation in a fixed cell for the elastic constants, 5 runs (41 atoms, 36 k-points): from 19 s (3 steps) to 49 s (5 steps) on 16 vCPUs (AMD EPYC), summing to 3.4 min."]}}